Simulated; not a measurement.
{"material": "amorphous SiO₂/largely crystalline HfO₂ with an oxide layer of 75% Nb and 25% Ga", "family": "dipole layers between amorphous silica and largely crystalline hafnia", "design": {"dopant": "Ga", "codopant": "Nb", "share": 75}, "added_cations_1e14_per_cm2": {"Ga": 1.81, "Nb": 5.44}, "method": "Learned potentials made this structure. NEP89 quenched the two films, and PET-MAD relaxed them, and then, with every mass set to 25 u, melted the middle of the stack at 5000 K, held it at 3200 K for 4.5 ps, cooled it to 1400 K in 9 ps and then to 100 K, and relaxed it. r²SCAN at 500 eV (PAW, Γ point, dipole correction) then relaxed it for up to 12 steps, towards 0.12 eV/Å. Atoms tagged 0 stayed where the potentials put them, and those tagged 2 moved as one body. The undoped stacks' and crystalline oxides' values were calculated beforehand in the DFT code, with the same PAW files. A threshold shift is the vacuum step of a blank, which is the same stack with a layer of HfO₂, less this stack's.", "check_against_measurements": "This method missed its check: for six elements, differences between mean shifts were 0.32 V off, where 0.25 was allowed and predicting no change gives 0.44. That supports a large change's direction, and not its size. The other quantities are unchecked. No measured shift was compared for Ga. No measured shift was compared for Nb.", "limits": "There is no silicon channel, gate metal or fixed charge, and the layer was put at the interface by hand. The potentials have no explicit long-range electrostatics. PET-MAD's energies favour large dipoles more than r²SCAN's do, so it probably exaggerates differences between layers. The slab's free faces can set its gap. The melt's height is fixed by an assumed volume for each oxide, which the added thickness mostly repeats.", "note": "This is one small glass. Its step scatters from glass to glass by 0.6 to 1.2 V, depending on the layer, so only the mean of many is a prediction. A state's shares are as the DFT code divides it among the atoms, and another division would give other shares.", "zero_of_the_shifts": "The blank only adds HfO₂ to HfO₂, which should shift nothing, yet its vacuum step lies 0.26 ± 0.05 V from that of the stack with no layer, for an unknown cause. So the zero of these shifts is unsure by about that much, and those from the blank were mostly more negative than the measured ones. This layer's mean shift is negative from the blank and positive from the stack with no layer, so the calculation doesn't show which way it moves a threshold.", "threshold_shift_of_all_cells_V": {"mean": -0.053, "standard_error": 0.064, "cells": 125, "mean_from_the_stack_with_no_layer": 0.201}, "r2SCAN": {"vacuum_step_hafnia_less_silica_eV": -1.532, "slab_gap_eV": 3.038, "highest_filled_state_shares": {"Si": 0.0, "O": 0.94, "Hf": 0.06, "Nb": 0.0, "Ga": 0.0}, "lowest_empty_state_shares": {"Si": 0.0, "O": 0.32, "Hf": 0.03, "Nb": 0.63, "Ga": 0.02}, "threshold_shift_V": 0.059, "largest_force_left_eV_per_angstrom": 0.089, "dopants": {"Ga": {"effective_coordination_number": 3.77, "oxygen_bond_angstrom": 1.845, "share_of_its_oxygens_on_Si": 0.38, "share_of_its_oxygens_on_Hf": 0.38}, "Nb": {"effective_coordination_number": 4.9, "oxygen_bond_angstrom": 1.935, "share_of_its_oxygens_on_Si": 0.17, "share_of_its_oxygens_on_Hf": 0.54}}, "Si_O_Si_bridges": 45, "oxygens_on_one_Si": 6, "O_O_bonds": 0}, "structure_from_the_learned_potentials": {"cell_angstrom": [10.5, 10.5, 30.0], "elements": "Si Si O O O O O Si O O Si O O O Si O O O Si O O Si Si O O O O Si O O O O Si O Si O Si O Si O O O O O Si O Si Si Si O O Si Si O O O O O O Si O O O O O Si O Si Si O Si O O O O Hf O Hf Hf Hf O O O O O O Hf Hf Hf O O O Hf Hf Hf O O O O O Hf O O O O Hf Hf O O Hf O Hf O O O Hf Hf O O O Hf Hf O O Hf O Hf Hf O Hf O Hf O O O O O O O O O O O O O Nb Nb Nb O O O O O O O O Nb Nb Ga O O O O O Nb O O Ga O O", "tags": "00011101010000001100100100011011000111101101111110000000010110110001011022212212211211211212211211212222111122221212121212111122212211111111222211111111111111111111111111", "positions_angstrom": [[7.484, 8.54, 6.462], [7.099, 0.85, 6.451], [1.597, 6.34, 6.12], [5.756, 0.501, 12.083], [5.472, 3.939, 12.513], [8.352, 0.402, 11.745], [4.735, 9.194, 9.129], [2.869, 8.384, 11.812], [6.748, 2.186, 5.584], [0.394, 0.74, 11.256], [2.865, 2.581, 6.587], [6.34, 3.605, 7.695], [8.898, 7.745, 6.509], [1.711, 3.65, 6.15], [1.023, 4.974, 6.761], [5.766, 0.5, 7.35], [2.599, 5.094, 12.764], [7.949, 4.756, 12.137], [5.43, 6.338, 6.226], [4.28, 2.982, 5.947], [7.056, 2.548, 10.966], [6.027, 9.98, 8.601], [9.657, 0.68, 8.281], [9.92, 3.108, 11.692], [5.428, 6.012, 7.841], [2.886, 7.628, 8.077], [1.308, 4.886, 8.363], [4.878, 2.952, 13.674], [1.689, 6.171, 10.53], [9.919, 5.189, 6.57], [6.75, 0.3, 9.734], [10.246, 5.585, 12.942], [6.574, 5.019, 8.478], [10.076, 2.051, 9.075], [5.82, 3.424, 6.154], [1.634, 2.907, 10.411], [6.977, 0.964, 11.161], [3.836, 1.838, 13.098], [3.028, 5.579, 11.27], [6.456, 7.503, 5.796], [3.859, 1.553, 10.515], [9.821, 5.21, 10.293], [7.07, 8.876, 8.01], [1.713, 7.974, 12.908], [6.688, 4.043, 11.433], [6.382, 4.867, 10.067], [9.536, 4.691, 11.812], [4.166, 0.764, 11.939], [9.657, 10.196, 11.091], [3.097, 2.569, 8.187], [2.08, 8.963, 5.991], [1.762, 10.338, 6.821], [2.645, 7.499, 6.472], [8.332, 1.097, 7.471], [2.472, 10.2, 8.265], [7.482, 9.965, 5.65], [10.321, 6.966, 8.52], [2.314, 8.789, 10.352], [4.007, 6.961, 5.783], [0.552, 5.835, 9.455], [3.527, 9.807, 12.273], [2.395, 1.121, 6.066], [9.485, 10.034, 9.467], [3.652, 4.351, 10.345], [0.201, 0.15, 7.15], [9.241, 6.435, 7.399], [7.943, 5.784, 8.09], [0.214, 2.22, 10.596], [3.154, 8.936, 8.999], [9.87, 8.92, 12.072], [3.114, 2.858, 9.807], [5.884, 4.93, 5.498], [5.609, 4.18, 22.486], [5.611, 7.681, 22.479], [8.136, 0.687, 22.68], [0.162, 7.603, 20.333], [8.133, 7.685, 22.677], [4.352, 0.68, 24.063], [5.329, 0.766, 20.386], [9.602, 4.183, 24.075], [2.882, 7.677, 22.67], [4.716, 0.308, 15.761], [4.243, 5.917, 20.664], [0.362, 0.693, 22.481], [7.376, 10.404, 16.546], [10.305, 5.131, 16.052], [4.354, 4.178, 24.068], [8.056, 2.46, 19.126], [2.814, 9.292, 19.332], [5.642, 2.432, 24.443], [1.367, 2.341, 20.829], [0.358, 4.181, 22.492], [9.602, 7.684, 24.064], [8.098, 5.973, 19.146], [0.204, 4.064, 20.433], [3.203, 2.426, 24.497], [1.508, 4.336, 18.938], [1.266, 0.228, 18.675], [0.394, 9.435, 24.426], [9.318, 0.835, 18.617], [1.77, 9.431, 22.958], [0.36, 7.679, 22.481], [2.886, 0.684, 22.672], [3.203, 9.428, 24.484], [9.484, 5.888, 20.596], [0.155, 0.715, 20.369], [5.305, 4.144, 20.339], [10.465, 10.124, 14.874], [8.452, 5.939, 24.496], [9.606, 0.685, 24.066], [5.613, 0.691, 22.484], [1.766, 2.431, 22.971], [6.74, 0.817, 18.859], [5.642, 9.432, 24.43], [1.53, 5.93, 20.846], [7.018, 5.933, 22.968], [0.694, 3.793, 17.198], [8.134, 4.184, 22.689], [5.495, 5.189, 16.238], [3.204, 5.934, 24.494], [5.526, 7.737, 20.356], [7.021, 9.435, 22.967], [4.229, 4.542, 18.565], [9.466, 9.261, 20.12], [7.98, 9.635, 18.729], [6.891, 4.279, 18.827], [4.351, 7.678, 24.058], [1.766, 5.928, 22.971], [8.455, 9.434, 24.495], [2.854, 5.973, 19.192], [0.392, 5.935, 24.442], [7.018, 2.435, 22.973], [4.105, 7.718, 18.858], [1.622, 7.68, 18.934], [9.401, 2.393, 20.621], [4.302, 2.445, 20.411], [6.797, 2.512, 20.791], [6.78, 5.994, 20.773], [1.454, 9.437, 20.868], [6.77, 9.483, 20.709], [8.454, 2.433, 24.502], [5.642, 5.932, 24.435], [0.394, 2.43, 24.445], [2.882, 4.18, 22.686], [3.97, 3.696, 14.766], [6.403, 1.353, 16.112], [0.173, 0.186, 16.97], [9.654, 6.839, 16.413], [2.019, 10.388, 16.381], [7.099, 7.746, 18.856], [4.229, 9.484, 20.728], [2.473, 2.689, 16.847], [4.993, 2.426, 17.074], [6.188, 2.211, 14.398], [3.808, 7.038, 11.55], [2.429, 5.334, 16.827], [10.312, 8.615, 13.934], [3.921, 4.251, 16.613], [1.362, 6.158, 13.526], [0.763, 7.218, 15.041], [8.014, 5.945, 16.909], [4.016, 0.299, 18.554], [8.874, 7.843, 14.88], [9.811, 6.917, 18.331], [3.461, 1.007, 16.91], [9.587, 9.142, 17.235], [9.518, 3.97, 18.599], [6.971, 4.432, 16.868], [10.436, 1.991, 16.579], [7.628, 2.727, 16.855]]}, "structure_after_r2SCAN": {"cell_angstrom": [10.5, 10.5, 30.0], "elements": "Si Si O O O O O Si O O Si O O O Si O O O Si O O Si Si O O O O Si O O O O Si O Si O Si O Si O O O O O Si O Si Si Si O O Si Si O O O O O O Si O O O O O Si O Si Si O Si O O O O Hf O Hf Hf Hf O O O O O O Hf Hf Hf O O O Hf Hf Hf O O O O O Hf O O O O Hf Hf O O Hf O Hf O O O Hf Hf O O O Hf Hf O O Hf O Hf Hf O Hf O Hf O O O O O O O O O O O O O Nb Nb Nb O O O O O O O O Nb Nb Ga O O O O O Nb O O Ga O O", "tags": "00011101010000001100100100011011000111101101111110000000010110110001011022212212211211211212211211212222111122221212121212111122212211111111222211111111111111111111111111", "positions_angstrom": [[7.484, 8.54, 6.462], [7.099, 0.85, 6.451], [1.597, 6.34, 6.12], [5.858, 0.544, 12.051], [5.551, 3.837, 12.388], [8.431, 0.34, 11.734], [4.735, 9.194, 9.129], [2.987, 8.346, 11.762], [6.748, 2.186, 5.584], [0.449, 0.722, 11.208], [2.865, 2.581, 6.587], [6.34, 3.605, 7.695], [8.898, 7.745, 6.509], [1.711, 3.65, 6.15], [1.023, 4.974, 6.761], [5.766, 0.5, 7.35], [2.688, 5.063, 12.711], [8.023, 4.731, 12.152], [5.43, 6.338, 6.226], [4.28, 2.982, 5.947], [7.24, 2.53, 10.889], [6.027, 9.98, 8.601], [9.657, 0.68, 8.281], [10.003, 3.101, 11.71], [5.428, 6.012, 7.841], [2.886, 7.628, 8.077], [1.308, 4.886, 8.363], [5.033, 2.868, 13.584], [1.728, 6.159, 10.508], [9.919, 5.189, 6.57], [6.794, 0.275, 9.719], [10.35, 5.593, 12.922], [6.574, 5.019, 8.478], [10.076, 2.051, 9.075], [5.82, 3.424, 6.154], [1.678, 2.888, 10.403], [7.087, 0.953, 11.122], [3.929, 1.76, 13.104], [3.079, 5.555, 11.213], [6.456, 7.503, 5.796], [3.915, 1.539, 10.501], [9.854, 5.203, 10.302], [7.07, 8.876, 8.01], [1.847, 7.936, 12.863], [6.808, 4.002, 11.384], [6.44, 4.857, 10.064], [9.613, 4.683, 11.824], [4.262, 0.734, 11.904], [9.729, 10.164, 11.036], [3.097, 2.569, 8.187], [2.08, 8.963, 5.991], [1.762, 10.338, 6.821], [2.645, 7.499, 6.472], [8.332, 1.097, 7.471], [2.472, 10.2, 8.265], [7.482, 9.965, 5.65], [10.321, 6.966, 8.52], [2.332, 8.782, 10.357], [4.007, 6.961, 5.783], [0.566, 5.838, 9.45], [3.686, 9.747, 12.207], [2.395, 1.121, 6.066], [9.505, 10.01, 9.429], [3.699, 4.332, 10.291], [0.201, 0.15, 7.15], [9.241, 6.435, 7.399], [7.943, 5.784, 8.09], [0.254, 2.214, 10.582], [3.154, 8.936, 8.999], [9.998, 8.846, 11.933], [3.154, 2.837, 9.796], [5.884, 4.93, 5.498], [5.852, 4.14, 22.253], [5.855, 7.641, 22.246], [8.38, 0.647, 22.447], [0.401, 7.556, 20.109], [8.377, 7.645, 22.444], [4.596, 0.64, 23.83], [5.558, 0.729, 20.151], [9.846, 4.143, 23.842], [3.126, 7.637, 22.437], [4.984, 0.236, 15.628], [4.499, 5.895, 20.445], [0.605, 0.653, 22.249], [7.685, 10.346, 16.342], [10.588, 5.146, 15.863], [4.597, 4.138, 23.836], [8.292, 2.405, 18.883], [3.052, 9.251, 19.102], [5.886, 2.392, 24.21], [1.613, 2.298, 20.588], [0.601, 4.14, 22.259], [9.846, 7.644, 23.831], [8.336, 5.916, 18.944], [0.446, 4.015, 20.203], [3.446, 2.386, 24.265], [1.743, 4.318, 18.714], [1.491, 0.178, 18.463], [0.637, 9.395, 24.193], [9.547, 0.771, 18.382], [2.014, 9.391, 22.726], [0.604, 7.639, 22.248], [3.13, 0.643, 22.44], [3.447, 9.388, 24.251], [9.723, 5.821, 20.393], [0.393, 0.675, 20.144], [5.557, 4.099, 20.127], [10.693, 10.132, 14.668], [8.696, 5.898, 24.264], [9.849, 0.644, 23.834], [5.856, 0.65, 22.251], [2.01, 2.39, 22.739], [6.951, 0.78, 18.584], [5.885, 9.391, 24.198], [1.78, 5.899, 20.618], [7.262, 5.893, 22.735], [0.918, 3.778, 16.982], [8.377, 4.144, 22.456], [5.762, 5.145, 16.066], [3.447, 5.893, 24.262], [5.761, 7.694, 20.119], [7.264, 9.395, 22.734], [4.463, 4.475, 18.394], [9.712, 9.224, 19.901], [8.215, 9.582, 18.516], [7.137, 4.224, 18.604], [4.594, 7.638, 23.825], [2.009, 5.888, 22.738], [8.698, 9.394, 24.262], [3.097, 5.946, 18.977], [0.636, 5.895, 24.21], [7.262, 2.394, 22.741], [4.354, 7.681, 18.623], [1.861, 7.641, 18.704], [9.641, 2.344, 20.38], [4.548, 2.41, 20.233], [7.044, 2.454, 20.551], [7.025, 5.95, 20.553], [1.707, 9.389, 20.639], [7.019, 9.466, 20.458], [8.698, 2.393, 24.269], [5.885, 5.892, 24.202], [0.638, 2.39, 24.212], [3.126, 4.139, 22.453], [4.162, 3.693, 14.632], [6.645, 1.273, 15.959], [0.406, 0.155, 16.754], [9.873, 6.871, 16.256], [2.269, 10.372, 16.185], [7.339, 7.695, 18.637], [4.476, 9.432, 20.494], [2.711, 2.688, 16.66], [5.234, 2.387, 16.882], [6.374, 2.176, 14.265], [3.895, 6.998, 11.46], [2.712, 5.373, 16.65], [10.494, 8.603, 13.778], [4.169, 4.246, 16.455], [1.482, 6.106, 13.534], [0.95, 7.265, 14.985], [8.277, 5.886, 16.715], [4.214, 0.308, 18.372], [9.064, 7.84, 14.73], [10.035, 6.885, 18.177], [3.696, 1.006, 16.71], [9.862, 9.053, 17.021], [9.768, 3.908, 18.369], [7.25, 4.373, 16.63], [10.694, 1.95, 16.373], [7.889, 2.671, 16.638]]}, "run_times": ["melt and quench of 2 cells with the learned potential PET-MAD, 64 runs (170 atoms): 2,083 to 6,668 s each on 4 vCPUs (AMD EPYC, Intel Xeon).", "r²SCAN relaxation, 128 runs (170 atoms): 102 to 1,479 s each on 16 vCPUs (AMD EPYC, Intel Xeon).", "HSE06 single point, 4 runs (170 atoms): 487 to 857 s each on 16 vCPUs (AMD EPYC, Intel Xeon)."]}